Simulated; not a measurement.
{"formula": "CdGa4Bi4S", "space_group": "R3m", "property": "Bader charges", "method": {"name": "r²SCAN+rVV10, with Bader's analysis of the density", "program": "our DFT code", "known_error": "In our tests on over 100 crystals, our DFT code's and VASP's mean charges of an element differed by 0.01 e in the median, and by about 0.3 e at most, in perchlorates, where our DFT code's match a calculation with all the electrons."}, "notes": ["Sites are numbered by element in the order of the structure's list, and are given only where an element's atoms differ by 0.05 e or more.", "A Bader charge is not an oxidation state: in a salt it's usually smaller, and in an alloy it also counts how the atoms share the space.", "Our own script averages the atoms' charges, and gives any maximum of the density on a bond between two like atoms of a non-metal or metalloid to those atoms.", "Electrons between the atoms, as in an electride, count as an atom's unless the density has a maximum there.", "The values leave out spin–orbit coupling."], "caution": "The crystal's structure or ground state is in some doubt; see the notes after the results.", "structure": {"cell": {"a": 4.414, "c": 53.722}, "sites": [["Cd", "3a", 0, 0, 0], ["Ga", "3a", 0, 0, 0.1946], ["Ga", "3a", 0, 0, 0.3915], ["Ga", "3a", 0, 0, 0.5962], ["Ga", "3a", 0, 0, 0.7929], ["Bi", "3a", 0, 0, 0.1436], ["Bi", "3a", 0, 0, 0.5453], ["Bi", "3a", 0, 0, 0.742], ["Bi", "3a", 0, 0, 0.9468], ["S", "3a", 0, 0, 0.3483]], "relaxed_in": "r²SCAN+rVV10", "starting_structure": "a calculated one, made by putting other elements into a structure from the Materials Project or the Crystallography Open Database and relaxing it with the learned potential PET-OMat"}, "values": {"mean_charges_e": {"Cd": 0.74, "Ga": 0.34, "Bi": -0.29, "S": -0.94}, "charges_of_unlike_sites_e": {"Ga1": 0.28, "Ga2": 0.52, "Ga3": 0.29, "Ga4": 0.28}, "mean_basin_volumes_Å3": {"Cd": 24.7, "Ga": 22.0, "Bi": 39.5, "S": 31.2}}, "ground_state": {"method": "r²SCAN+rVV10", "program": "our DFT code", "energy_above_hull_meV_per_atom": 23, "magnetic_order": "none"}, "notes_on_the_results": {"notes": ["The remaining notes are on the crystal's structure and ground state.", "The ground state's bands, in r²SCAN+rVV10, touch or overlap only slightly, and that functional can close a real gap."]}, "run_times": {"this_property": ["Our DFT code, r²SCAN+rVV10 single point with Bader charges (10 atoms, 361 k-points): 20 s on 16 vCPUs (AMD EPYC)."]}}